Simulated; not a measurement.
{"formula": "SrHf(PO4)2", "space_group": "P-3", "property": "band gap", "method": {"name": "HSE06, without phonons or spin–orbit coupling, but for the values that name the coupling", "program": "dft"}, "notes": ["HSE06's band edges were sought on its k-mesh, at points where the ground state's bands lie at or near their edges, and where its own levels pointed to a narrower gap. So a place that symmetry doesn't fix is usually taken from those bands, and is only rough.", "The change that spin–orbit coupling makes to the gap is from HSE06 made self-consistent with it.", "Coordinates of k are in the reciprocal axes of the conventional cell."], "caution": "The crystal's structure or ground state is in some doubt; see the notes after the results.", "structure": {"cell": {"a": 5.155, "c": 7.149}, "sites": [["Sr", "1a", 0, 0, 0], ["Hf", "1b", 0, 0, 0.5], ["P", "2d", "1/3", "2/3", 0.2403], ["O", "2d", "1/3", "2/3", 0.0304], ["O", "6g", 0.1211, 0.3495, 0.3178]], "relaxed_in": "r²SCAN", "starting_structure": "a calculated one from the Alexandria database"}, "values": {"band_gap_eV": 6.38, "gap_type": "indirect", "valence_top_at": "near k = (0.32, 0.34, 0.08)", "conduction_bottom_at": "Γ", "least_direct_gap_eV": 6.49, "least_direct_gap_at": "Γ", "band_gap_with_spin_orbit_eV": 6.36, "least_direct_gap_with_spin_orbit_eV": 6.45}, "ground_state": {"method": "r²SCAN", "program": "dft", "energy_above_hull_meV_per_atom": 28, "band_gap_eV": 5.23, "band_gap_with_spin_orbit_eV": 5.2, "magnetic_order": "none"}, "notes_on_the_results": {"notes": ["The remaining notes are on the crystal's structure and ground state.", "Another structure of this formula, one built by analogy with a form of SrTiP₂O₈, in space group C2/c, lies 24 meV per atom below the crystal."], "on_the_method": {"known_error": "In our tests on 19 crystals other than halides to which it gave over 6 eV, HSE06 missed the measured gap, mostly an edge of absorption, by 0.65 eV on average, and was usually too narrow."}}, "run_times": {"this_property": ["HSE06 single point with band energies, 2 runs (12 atoms): 9 s (24 k-points, bands at 1 k-point) and 13 s (36 k-points, bands at 3 k-points) on 16 vCPUs (AMD EPYC).", "HSE06+SOC single point with band energies (12 atoms, 24 k-points, bands at 1 k-point): 47 s on 16 vCPUs (AMD EPYC).", "Together these used 18 vCPU-minutes."]}}